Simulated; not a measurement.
{"film": "amorphous SiBCN with 8% H", "guest": "Tl", "method": "Plane-wave PAW DFT in our DFT code, at Γ, in fixed periodic cells with one added atom of the guest. Many starts were proposed by a learned potential, and r²SCAN found every structure here, with a cutoff of 330 eV, coarse grids and a held total spin. Energies are single points at those structures, with a free spin and the program's search for lower electronic states, in r²SCAN, r²SCAN+rVV10 and PBEsol at 570 eV, and in HSE06 and DD-PBE0 at 510 eV. (The cutoffs are smooth, and the program's warnings quote their upper ends, 10% higher.) Another method may prefer another site, spin or path than r²SCAN's. DD-PBE0 is PBE0 with 1/ε∞ of exact exchange, here 0.27. A full shell with a wide gap was tested for a magnetic state only in r²SCAN. There is no spin–orbit coupling, and no thermal or zero-point term. A cell's highest filled and lowest empty Kohn–Sham levels are given where they lie at the guest, shifted for its images, which can put them outside the gap.", "cells": "The film is modelled by 5 periodic cells, with no surface, which were chosen from 12 for a low energy and a wide gap. Each was built from chosen groups, with no dangling bond, by Wooten, Winer and Weaire's bond switching on our own rough springs, at a chosen 2.3 g/cm³, so its chemistry is assumed, and a deposited film has more defects. The learned potential PET-MAD-S 1.6 then relaxed each, with or without a brief anneal, and kept whichever of 20 or more local disturbances lowered it, and r²SCAN+rVV10 relaxed it to zero stress. This record uses 3 of them. Once relaxed, the first has a threefold Si, a twofold B and two threefold C, and the second a twofold N.", "check_against_measurements": "We found no measured energy of solution or charge level to check these against. Ten ions' bonds in silica, two silicate glasses and As₂Se₃ were a mean of 3.7% from those in X-ray absorption, and mostly too long, which missed our mark of 3%. The measured ions have compensating charges nearby, which these lack, and six are in a glass of another composition.", "known_errors": "Cells scatter by a median 0.14 eV, and in 10 trials another seed's first search moved the stablest energy by a mean of 0.15 eV (each about 6% of a typical one), and at worst by 0.65 eV. In cells four times as large, 9 energies at charge +1 moved by a mean of 0.02 eV (about 1%), 16 at +2 by 0.10 eV (2%), and 10 at higher charges by 0.25 eV (5%), and at worst by 0.53 eV. About a tenth of charged sites have a potential that is centred away from the guest, and can be further off. VASP's r²SCAN, at the same structures, differed from 21 energies of solution by a mean of 0.04 eV (1.5%). A search twice as hard found a site over 0.1 eV lower for 16 of 81 charges, and ended that much higher for 3. Real films have rarer and deeper sites, and other defects, than a few small cells do, and their density may differ.", "film_alone": {"atoms_in_a_cell": {"Si": 28, "B": 24, "N": 54, "C": 8, "H": 10}, "density_g_per_cm3": 2.4, "r²SCAN_permittivity_at_Γ_as_a_median_of_three_cells": {"static": 6.78, "optical": 3.76}, "gap_at_Γ_eV": {"r²SCAN": 2.57, "r²SCAN+rVV10": 2.55, "PBEsol": 2.1, "HSE06": 3.32, "DD-PBE0": 4.23}, "flaws_summed_over_these_cells": {"Si with 3 bonds": 1, "Si with 5 bonds": 1, "B with 2 bonds": 1, "N with 4 bonds": 4, "C with 3 bonds": 2, "N with 2 bonds": 1, "B with 4 bonds": 2}}, "definitions": "An energy of solution is that of moving one atom from its own crystal (hcp Tl, relaxed in each semilocal method on a dense mesh), or from the vacuum, to the lowest site found in a cell. Any electrons go to or from the middle of that method's gap. A real contact sets another Fermi level, and each eV higher adds the charge × 1 eV, so a negative energy needn't mean that the metal dissolves. A charge is the whole cell's, and needn't be the guest's oxidation state. Its images are corrected by Kumagai and Oba's scheme. Charges from 0 to +3 were tried. A learned potential relaxed over 100 starts in a cell, in its voids and its bonds, and at each charge r²SCAN relaxed the lowest few and some others. The guest replaces no atom, so a slow reaction with the film could end lower. A charge has values only if r²SCAN leaves no loose electron, hole or spin in the film in at least half of the cells, though the film's own bonds may take up or give a pair of electrons. A level under 0 or over the gap lies in a band. Two of the film's atoms count as bonded up to 0.33 Å over their covalent radii's sum, unless both are Si, Ge, B or P and they share two or more N, O or C neighbours. A bond is listed as broken or made only if their distance also changes by over 0.5 Å, and a metal's contacts with metals, Si or Ge aren't listed.", "stablest_charge_at_mid-gap": {"r²SCAN": "+1", "r²SCAN+rVV10": "+1", "PBEsol": "+1", "HSE06": "+1", "DD-PBE0": "+1"}, "its_mean_energy_of_solution_eV": {"from_its_crystal": {"r²SCAN": 0.16, "r²SCAN+rVV10": 0.01, "PBEsol": 0.2}, "from_the_free_atom": {"r²SCAN": -1.92, "r²SCAN+rVV10": -2.34, "PBEsol": -2.19, "HSE06": -1.87, "DD-PBE0": -1.89}}, "references'_moments_μB": {"the_free_atom": 1.0}, "mean_charge_levels_over_the_valence_edge_eV": {"r²SCAN": {"+3/+1": 0.45}, "r²SCAN+rVV10": {"+3/+1": 0.46}, "PBEsol": {"+3/+1": 0.31}, "HSE06": {"+3/+1": 0.97}, "DD-PBE0": {"+3/+1": 1.44}}, "methods_agree_on": {"the_stablest_charge": true, "the_sign_from_its_crystal": true, "the_sign_from_the_free_atom": true}, "by_charge": {"+1": {"mean_from_its_crystal_eV": {"r²SCAN": 0.16, "r²SCAN+rVV10": 0.01, "PBEsol": 0.2}, "mean_from_the_free_atom_eV": {"r²SCAN": -1.92, "r²SCAN+rVV10": -2.34, "PBEsol": -2.19, "HSE06": -1.87, "DD-PBE0": -1.89}, "r²SCAN_lowest_sites": {"cell 1": {"from_its_crystal_eV": 0.17, "charge_correction_in_that_eV": 0.21, "film's_bonds_changed": {"made": {"B–N": 1}}, "neighbours_Å": "N 2.62", "guest's_Bader_charge_e": 0.71, "cell's_moment_μB": 0, "atoms_within_3.6_Å_of_the_guest_xyz": "N 2.22 1.36 -0.30; C 1.61 0.92 2.30; B 2.47 1.35 1.16; N 1.09 -2.08 2.02; H 0.16 -2.49 2.02; N -3.16 0.49 -0.65; H -2.17 1.89 1.63; Si 1.22 -0.68 3.09; N 0.51 2.98 -1.82; N -1.80 1.79 -2.55"}, "cell 2": {"from_its_crystal_eV": 0.2, "charge_correction_in_that_eV": 0.24, "film's_bonds_changed": {"broken": {"Si–N": 1, "B–C": 1, "B–N": 1}, "made": {"B–N": 3}}, "neighbours_Å": "none (the nearest is N at 2.81)", "guest's_Bader_charge_e": 0.74, "cell's_moment_μB": 0, "atoms_within_3.6_Å_of_the_guest_xyz": "N -1.73 -1.00 -1.98; N -2.49 1.09 -1.00; N -0.32 0.47 3.00; N -0.50 2.81 -1.11; N 0.75 -0.15 -3.24; H 1.33 -2.98 -0.92; B -2.83 0.01 -1.90; H -1.32 0.39 3.18; N 0.24 3.06 1.71; Si -1.72 2.18 -2.17; Si 0.63 -0.98 3.37"}, "cell 3": {"from_its_crystal_eV": 0.13, "charge_correction_in_that_eV": 0.23, "film's_bonds_changed": {"broken": {"B–N": 1}}, "neighbours_Å": "N 2.49", "guest's_Bader_charge_e": 0.71, "cell's_moment_μB": 0, "atoms_within_3.6_Å_of_the_guest_xyz": "N -1.79 -1.32 1.11; N -1.80 2.09 0.38; B -1.16 -2.58 1.19; H 1.29 0.45 2.79; H -1.37 -2.81 -0.84; H 0.54 3.14 -0.77; N -1.03 -3.33 -0.04"}}}, "+3": {"mean_from_its_crystal_eV": {"r²SCAN": 1.82, "r²SCAN+rVV10": 1.64, "PBEsol": 1.68}, "mean_from_the_free_atom_eV": {"r²SCAN": -0.26, "r²SCAN+rVV10": -0.71, "PBEsol": -0.7, "HSE06": -0.5, "DD-PBE0": -0.54}, "r²SCAN_lowest_sites": {"cell 1": {"charge_correction_in_that_eV": 1.77, "film's_bonds_changed": {"broken": {"B–C": 1}, "made": {"B–N": 1, "C–N": 1}}, "neighbours_Å": "N 2.64", "guest's_Bader_charge_e": 0.75, "cell's_moment_μB": 0, "atoms_within_3.6_Å_of_the_guest_xyz": "N -2.53 -0.60 -0.44; N -1.85 -1.20 1.99; N -0.44 1.77 2.36; H 0.31 1.23 2.75; H 2.82 -1.05 -0.50; H 0.29 1.61 -2.69; N 1.22 1.81 -2.34; Si -3.13 -0.44 1.17; N -0.06 3.40 -0.20; B -2.69 -1.97 -1.02; Si 0.05 3.21 1.54"}, "cell 2": {"from_its_crystal_eV": 0.35, "charge_correction_in_that_eV": 1.49, "film's_bonds_changed": {"broken": {"Si–C": 1, "B–C": 1, "B–N": 1}, "made": {"B–N": 2, "C–N": 1}}, "neighbours_Å": "none (the nearest is N at 2.82)", "guest's_Bader_charge_e": 0.76, "cell's_moment_μB": 0, "atoms_within_3.6_Å_of_the_guest_xyz": "N -1.72 -0.98 -2.01; N -2.45 1.15 -1.07; N -0.31 0.46 2.97; N -0.52 2.97 -1.18; H -1.31 0.38 3.11; N 0.77 -0.14 -3.31; B -2.79 0.05 -1.97; H 1.56 -3.00 -0.87; N 0.18 3.11 1.64; Si 0.65 -0.98 3.38; Si -1.68 2.23 -2.25"}, "cell 3": {"from_its_crystal_eV": 0.85, "charge_correction_in_that_eV": 1.64, "film's_bonds_changed": {"broken": {"B–C": 1, "B–N": 1}, "made": {"Si–N": 1, "B–N": 1, "C–N": 1}}, "neighbours_Å": "none (the nearest is N at 2.87)", "guest's_Bader_charge_e": 0.79, "cell's_moment_μB": 0, "atoms_within_3.6_Å_of_the_guest_xyz": "N 1.45 0.76 -2.36; N 2.85 0.62 -0.33; H -1.52 1.15 -2.41; H -1.80 2.53 -0.25; N 2.34 -0.89 1.94; B 2.69 0.25 -1.73; B 1.28 2.23 -2.32; N 0.12 3.00 -1.73; Si 3.45 -0.62 0.72; B 2.25 -2.77 -0.35"}}}}, "charges_with_no_value": {"0": "In r²SCAN much of the spin lies in the film, away from the guest, in most or all of the cells.", "+2": "In r²SCAN a hole lies in the film, or in a new bond between its anions, in most or all of the cells."}, "doubts": ["Some of these results are doubtful; see the notes after them."], "notes_on_the_results": {"doubts": ["At charge +1 in cell 1, the guest binds to or undoes a flaw of the cell's own (B with 2 bonds), which may hold some of the charge, and may be rarer in a real film.", "At charge +1 in cell 1, the film ends 0.06 eV lower in r²SCAN once the guest is taken out again, and that gain isn't counted.", "At charge +1 in cell 2, the guest binds to or undoes a flaw of the cell's own (N with 2 bonds), which may hold some of the charge, and may be rarer in a real film.", "At charge +1 in cell 2, the film ends 2.07 eV lower in r²SCAN once the guest is taken out again, and that gain isn't counted.", "At charge +1 in cell 3, the guest binds to or undoes a flaw of the cell's own (B with 4 bonds), which may hold some of the charge, and may be rarer in a real film.", "At charge +1, the cells' sites rank quite differently in PBEsol than in r²SCAN, so the mean there is probably too high, and its levels unsure.", "At charge +3 in cell 2, the guest binds to or undoes a flaw of the cell's own (N with 2 bonds), which may hold some of the charge, and may be rarer in a real film.", "At charge +3 in cell 2, the film ends 0.84 eV lower in r²SCAN once the guest is taken out again, and that gain isn't counted."]}, "run_times": ["the guest's starting places, by geometry alone, 3 runs: 12 to 20 s each on 4 vCPUs (AMD EPYC 9755).", "relaxations with a learned potential, and not DFT, 24 runs (125 atoms): 5 to 28 s each on one shared H100.", "relaxations at each charge, in r²SCAN at the searches' cutoff, in our DFT code, 3 runs (125 atoms): 65 to 81 s each on one H100.", "single points in r²SCAN, then r²SCAN+rVV10, then PBEsol, with the search for lower states, in our DFT code, 9 runs (124 to 125 atoms): 41 to 129 s each on 8 vCPUs (AMD EPYC, AMD EPYC 9755).", "single points in HSE06, then DD-PBE0, with the search for lower states, in our DFT code, 3 runs (124 atoms): 13 to 15 s each on one H200.", "relaxations of the film with the guest taken out, in r²SCAN at the searches' cutoff, in our DFT code, 4 runs (124 atoms): 101 to 354 s each on 4 vCPUs (AMD EPYC 9755).", "single points in r²SCAN, with the search for lower states, in our DFT code, 4 runs (124 atoms): 102 to 197 s each on 8 vCPUs (AMD EPYC 9755).", "single points in HSE06, then DD-PBE0, with the search for lower states, in our DFT code, 6 runs (125 atoms): 15 to 27 s each on one H100.", "relaxations at each charge, in r²SCAN at the searches' cutoff, in our DFT code (125 atoms): 212 s on 4 vCPUs (AMD EPYC 9755).", "the free atom in r²SCAN, in our DFT code (1 atoms): 1,729 s on 8 vCPUs (Intel Xeon).", "the free atom in r²SCAN+rVV10, in our DFT code (1 atoms): 663 s on 8 vCPUs (AMD EPYC).", "the free atom in PBEsol, in our DFT code (1 atoms): 1,357 s on 8 vCPUs (Intel Xeon).", "the free atom in HSE06, in our DFT code (1 atoms): 475 s on 8 vCPUs (Intel Xeon).", "the free atom in DD-PBE0, in our DFT code (1 atoms): 391 s on 8 vCPUs (AMD EPYC 9755).", "the guest's own crystal, relaxed in r²SCAN, in our DFT code (2 atoms): 27 s on 8 vCPUs (AMD EPYC).", "the guest's own crystal, relaxed in r²SCAN+rVV10, in our DFT code (2 atoms): 35 s on 8 vCPUs (Intel Xeon).", "the guest's own crystal, relaxed in PBEsol, in our DFT code (2 atoms): 21 s on 8 vCPUs (Intel Xeon)."]}